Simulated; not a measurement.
{"formula": "RaNiOsO6", "space_group": "P312", "property": "orbital make-up of the electronic states", "method": {"name": "r²SCAN+U (U = 2.4 eV on Ni), with Löwdin's projections of the states", "program": "our DFT code", "known_error": "In our tests on eleven compounds of Cr to Ni, VASP's U, which acts on other orbitals than our DFT code's, gave the d states 1 to 9 points more of the valence edge, in one made the lowest empty state another band's, and moved the d states' centre up by up to 0.4 eV and the anion's p down by up to 0.6 in the five where those were compared, while another choice of orbitals often changes a share by 10 to 60% of itself."}, "notes": ["Our DFT code projects the states on free atoms' orbitals, made orthogonal by Löwdin's method, and our own script averages over energy, so counts and shares are approximate.", "A shell's centre is the mean energy of the middle 80% of its filled states, over all its element's atoms, and its marks are the means around their 10% and 90% points. Its count includes its share of the bonds, so a formally empty shell has one too.", "What a shell has below the lowest energy that is counted, as in the 2s bands of N, O and F, is left out, so its count can be short.", "Energies are from the valence-band top, and states are counted down to −12 eV. A shell may have gaps between its marks, so its centre is a mean and needn't be a level. Weight in a distant band can pull a mark far out, and the centre too.", "The U lowers the filled states of the shell that it acts on and raises the empty ones, so these figures depend on its size.", "The shares of the highest filled and the lowest empty state are means over any states that are degenerate with them. Those within 0.3 eV can differ, since a flatter band nearby can outweigh that state.", "The rest of the states lies in shells that aren't named, such as most elements' outer s, or in no orbital, as between the atoms. Most metals' empty p shells aren't projected on, so their neighbours' counts and shares take in part of that weight.", "The empty d shell of Ra is projected on for the shares, and not for the counts.", "The d shell of Ra is wide enough to take in part of the neighbours' states, so its weight in the filled states can be too high.", "These states are calculated without spin–orbit coupling, which would split Os 5d.", "The remaining notes are on the crystal's structure and ground state.", "Nearly all the compounds of Ra from which the hull is built are copies of like elements' compounds, so a missing competing phase is likelier than usual.", "In our tests on oxides of divalent Mn or Ni, the gap in r²SCAN with a U was mostly too narrow, by up to 1.8 eV.", "r²SCAN+U can choose the wrong magnetic order, or give one to a crystal that really has none."], "values": {"filled_shells": {"Ni 3d": {"electrons_per_atom": 8.2, "centre_eV": -2.63, "lower_mark_eV": -5.2, "upper_mark_eV": -0.7}, "Os 5d": {"electrons_per_atom": 4.6, "centre_eV": -6.13, "lower_mark_eV": -6.7, "upper_mark_eV": -3.5}, "O 2p": {"electrons_per_atom": 4.9, "centre_eV": -2.99, "lower_mark_eV": -6.4, "upper_mark_eV": -0.9}}, "shares_within_0.3_eV_of_the_valence_band_top_percent": {"O 2p": 74, "Ni 3d": 21, "Os 5d": 2, "Ra 6d": 1, "the rest": 3}, "shares_within_0.3_eV_of_the_conduction_band_bottom_percent": {"Os 5d": 45, "O 2p": 41, "Ra 6d": 6, "Ni 3d": 2, "the rest": 6}, "shares_of_the_highest_filled_state_percent": {"O 2p": 76, "Ni 3d": 19, "Os 5d": 2, "Ra 6d": 1, "the rest": 2}, "shares_of_the_lowest_empty_state_percent": {"Os 5d": 47, "O 2p": 34, "Ra 6d": 10, "Ni 3d": 2, "the rest": 7}}, "structure": {"cell": {"a": 5.269, "c": 5.724}, "sites": [["Ra", "1a", 0, 0, 0], ["Ni", "1d", "1/3", "2/3", 0.5], ["Os", "1f", "2/3", "1/3", 0.5], ["O", "6l", 0.4086, 0.0244, 0.6871]], "relaxed_in": "r²SCAN+U (U = 2.4 eV on Ni)", "starting_structure": "a guess, made by putting other elements into another crystal's structure, with its cell estimated from like compounds, by learned potentials and a fit to DFT's volumes"}, "ground_state": {"method": "r²SCAN+U", "program": "our DFT code", "energy_above_hull_meV_per_atom": 23, "magnetic_order": "antiferromagnetic"}, "run_times": {"this_property": ["Our DFT code, r²SCAN+U single point with density of states, 2 runs (18 atoms, 120 k-points, 660-point k-mesh for the density of states, spin-polarised): 2.6 to 4.8 min each on 16 vCPUs.", "Of these, the runs added for the analysis of the shells (methods run: r²SCAN+U) used 42 vCPU-minutes.", "Of these, the runs added for the analysis of the band edges (methods run: r²SCAN+U) used 76 vCPU-minutes.", "A calculation may also rest on runs that weren't added for it."]}}